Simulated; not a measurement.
{"formula": "Pd2In", "space_group": "Pnma", "property": "plasma frequency and Fermi velocity", "method": {"name": "r²SCAN", "program": "The DFT code and BoltzTraP2 26.3.1", "known_error": "In our tests on 28 metals, its plasma frequencies missed the measured ones by 13% in the median and were mostly too high, most of all in the magnets Fe and FeSn, at 1.7 and 2.6 times the measured."}, "notes": ["BoltzTraP2 interpolated the bands from 1176 irreducible k-points. The sums over the Fermi surface are at 300 K, without spin–orbit coupling. The plasma frequency is Drude's, unscreened. All electrons are taken to have one mean free path λ, which isn't calculated. Correlations that make electrons heavier are left out."], "structure": {"cell": {"a": 5.664, "b": 4.216, "c": 8.305}, "sites": [["Pd", "4c", 0.0701, 0.25, 0.2299], ["Pd", "4c", 0.1564, 0.25, 0.5723], ["In", "4c", 0.1765, 0.25, 0.8997]], "relaxed_in": "r²SCAN", "starting_structure": "a calculated one from the Materials Project"}, "values": {"plasma_frequency_eV": 5.16, "rms_fermi_velocity_1e5_m_per_s": 6.44, "resistivity_times_mean_free_path_1e-16_ohm_m2": 13.3, "lowest_plasma_frequency_eV": 3.58, "highest_plasma_frequency_eV": 6.31, "resistivity_times_mean_free_path_along_best_axis_1e-16_ohm_m2": 10.4, "resistivity_times_mean_free_path_along_worst_axis_1e-16_ohm_m2": 23.4}, "ground_state": {"method": "r²SCAN", "program": "dft", "energy_above_hull_meV_per_atom": 0, "magnetic_order": "none"}, "notes_on_the_results": {"notes": ["The plasma frequency is 6.31 eV along c, 5.21 along b and 3.58 along a, with a root mean square of 5.16.", "The resistivity times λ is 10.4 × 10⁻¹⁶ Ω m² along c, 11.4 along b and 23.4 along a, with a harmonic mean of 13.3."]}, "run_times": {"this_property": ["r²SCAN single point with band energies, 8 runs (12 atoms, 240 k-points): from 19 s (bands at 80 k-points) to 63 s (bands at 588 k-points) on 16 vCPUs, summing to 4.6 min.", "BoltzTraP2, band interpolation and Boltzmann transport, 4 runs (12 atoms, 8 bands): from 6 s (80 irreducible k-points) to 12 s (1,176 irreducible k-points) on 4 vCPUs (AMD EPYC), summing to 31 s.", "Together these used 76 vCPU-minutes."]}}